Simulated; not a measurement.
{"property": "core-level binding energies and their shifts (XPS)", "surface": "bare Ir(111)", "species": "MeOH (methanol), adsorbed whole. Its O is bonded to 1 Ir of the surface.", "structure_from": "r²SCAN+rVV10 in our DFT code relaxed it, after a search with a learned potential. It's the lowest structure found in which the adsorbate stays whole, and its reactions, which may lead lower, weren't searched for. In that functional it lies at -0.85 eV from the clean slab and the free adsorbate.", "series": ["Core levels after adsorption of water and the alcohols, ROH, on bare Ir(111), changing the group R", "Core levels after adsorption of MeOH on the close-packed faces of bare metals, changing the metal"], "slab": "The slab was cut from the bulk crystal, with 4 atomic layers. The lowest 2 are held at the bulk's places. Here its cell has 64 Ir, C, O and 4 H in all, on 1.02 nm², which makes 0.98 of the added species per nm².", "definition": "A binding energy is the energy that takes one electron out of that atom's core shell, with the other electrons relaxed and the nuclei held, as in the main line of an X-ray photoelectron spectrum (XPS). It counts from the Fermi level. For a shift from a gas, the clean face's work function is added. A shift is this line less the other, so that a positive one is a higher binding energy. Its initial-state part is the change in the depth of the shell's Kohn–Sham level without a hole, and its final-state part is the rest, which is negative where the hole is better screened. Satellites, multiplets and vibrations are left out.", "method": "Plane-wave PAW DFT in VASP 6.6.1, in r²SCAN, RPBE and PBEsol, all on that one structure, with a cutoff of 450 eV, real-space projectors, Gaussian smearing of 0.15 eV, a shifted 3×3 mesh, and the Coulomb kernel cut off across the vacuum. The PAW files are Ir, C, O and H. Each energy is the difference of two self-consistent total energies, with and without the hole (ΔSCF). The hole is spherical and has no spin, and the rest of the core is frozen. The runs have no spin. The electron goes to the Fermi level. Our own classical correction, for a charge and its mirror image with the calculated dipole, takes out the repulsion of the hole's periodic images. Charges are Bader's, from critic2, and count the hole's own. They're only a rough guide to a shift, since a hole makes its atom's basin swell, and the border between two atoms of one element moves easily. So a species' gain of Bader electrons overstates what the hole draws from the slab, most of all where its atom is bonded to the surface. A bond here is a distance within about 0.4 Å of the sum of two covalent radii.", "scale": "The calculation gives only differences, so each functional is made to match one measured line of each element, which no shift depends on: O 1s at 539.9 eV in H2O gas (as given by Ozaki et al., 2016); C 1s at 290.84 eV in CH4 gas (as given by Wang and Chong, 2025); Ir 4f7/2 at 60.8 eV from the Fermi level in iridium (as given by the X-Ray Data Booklet).", "known_errors": "Our lab check was on faces of metals, clean and with atoms or small molecules. r²SCAN missed 19 measured shifts of the substrate's own top atoms by 0.07 eV on average, or 20% of their mean size (RPBE by 0.06 eV and PBEsol by 0.06 eV), and by 0.1 at most, and had the right sign in 15 of the 15 of 0.2 eV or more. It missed 34 binding energies by 0.20 eV on average, or 0.05% (RPBE by 0.26 eV and PBEsol by 0.27 eV), and by 0.7 at most. In a change of those from one species or surface to another it missed by 0.29 eV, or 23% of the changes' mean size. That met our own marks. On the molecules by which we chose the PAW files, r²SCAN's shifts differed on average from those of all-electron PySCF, whose whole core relaxes, by 0.03 eV for O (2%; 8 molecules; 0.05 eV in the final-state part alone) and 0.05 eV for C (1%; 10 molecules; 0.03 eV in the final-state part alone). No all-electron calculation has tested the frozen core of Ir. In tests on Al, Cu or Ru, a line moved by 0.02 eV on average and 0.07 at most with the holes twice as far apart, at the same coverage (6 holes, in PBEsol); by 0.01 eV on average and 0.02 at most with a finer k-mesh (6 holes, in PBEsol); by 0.04 eV on average and 0.14 at most with a cutoff of 600 eV and exact projectors (6 holes, in r²SCAN). At the top of a tall species the holes' distance moved one by 0.11 eV. No thicker slab of a metal was tested. No shift of a surface species from a free molecule was checked against measurements, and such a one also has the error of the face's vacuum level. The lines are for this coverage, and include the field of the species in the other cells. In three PBEsol tests outside metals, a quarter of the coverage moved a line by 0.14 to 0.37 eV, or 14 to 27% of the species' change to the vacuum level. A line also depends on its structure: bonds 0.02 Å shorter moved one molecule's Hf 4f by 0.22 eV.", "substrate": {"about": "Its own lines are of a hole in a supercell of 64 atoms of the bulk crystal, at the slab's calculated lattice. The scales' crystals have lattices of their own, so even a pure metal's line can differ a little from the one that sets its scale.", "binding_energy_eV": {"Ir 4f7/2": {"r²SCAN": 60.81, "RPBE": 60.81, "PBEsol": 60.81}}, "clean_face's_work_function_eV": {"r²SCAN": 5.56, "RPBE": 5.35, "PBEsol": 5.64}, "work_function_with_the_species_in_r²SCAN_eV": 4.67}, "lines": [{"line": "O 1s", "atom": "O1", "which_is": "O in MeOH, bonded to H and C, and to Ir of the surface", "atoms_like_it_with_itself": 1, "bond_lengths_ang": {"H": [0.97], "C": [1.44], "surface Ir": [2.23]}, "height_over_the_clean_face's_outermost_heavy_atom_ang": 2.3, "binding_energy_eV": {"r²SCAN": 532.93, "RPBE": 532.93, "PBEsol": 532.93}, "shifts": [{"from": "free MeOH's O bonded to H and C", "eV": {"r²SCAN": -0.61, "RPBE": -0.8, "PBEsol": -0.61}, "initial-state_part_in_r²SCAN_eV": 2.92, "final-state_part_in_r²SCAN_eV": -3.53}], "in_r²SCAN": {"bader_charge_without_and_with_the_hole_e": [-1.16, -0.81], "species'_gain_of_bader_electrons_with_the_hole": 0.41, "correction_for_the_hole's_images_already_included_eV": -0.04}}, {"line": "C 1s", "atom": "C2", "which_is": "C in MeOH, bonded to 3 H and O", "atoms_like_it_with_itself": 1, "bond_lengths_ang": {"H": [1.09, 1.09, 1.09], "O": [1.44]}, "height_over_the_clean_face's_outermost_heavy_atom_ang": 3.1, "binding_energy_eV": {"r²SCAN": 286.0, "RPBE": 285.96, "PBEsol": 285.83}, "shifts": [{"from": "free MeOH's C bonded to 3 H and O", "eV": {"r²SCAN": -0.94, "RPBE": -1.12, "PBEsol": -1.01}, "initial-state_part_in_r²SCAN_eV": 1.65, "final-state_part_in_r²SCAN_eV": -2.59}], "in_r²SCAN": {"bader_charge_without_and_with_the_hole_e": [0.41, -0.65], "species'_gain_of_bader_electrons_with_the_hole": 0.38, "correction_for_the_hole's_images_already_included_eV": -0.09}}, {"line": "Ir 4f7/2", "atom": "Ir3", "which_is": "surface Ir bonded to 9 Ir, and to O of the species", "atoms_like_it_with_itself": 1, "bond_lengths_ang": {"Ir": "2.69 to 2.73", "species O": [2.23]}, "height_over_the_clean_face's_outermost_heavy_atom_ang": 0.0, "binding_energy_eV": {"r²SCAN": 60.66, "RPBE": 60.64, "PBEsol": 60.66}, "shifts": [{"from": "the substrate's own line", "eV": {"r²SCAN": -0.15, "RPBE": -0.17, "PBEsol": -0.15}, "initial-state_part_in_r²SCAN_eV": -0.16, "final-state_part_in_r²SCAN_eV": 0.01}], "in_r²SCAN": {"bader_charge_without_and_with_the_hole_e": [0.12, -0.04], "correction_for_the_hole's_images_already_included_eV": 0.0}}], "agreement_of_the_functionals": {"shifts_whose_sign_they_agree_on": 3, "shifts_whose_sign_they_disagree_on": 0, "their_mean_span": "0.13 eV, or 23% of the shifts' mean size"}, "clean_face's_top_atoms'_binding_energies_in_r²SCAN_eV": ["Ir bonded to 9 Ir, 0.0 Å deep: 60.34", "Ir bonded to 12 Ir, 2.2 Å deep: 60.96"], "structure": {"about": "In Å, with z along the outward normal. The atoms with lines are numbered, and the rest of the species and the slab's nearest atoms follow.", "cell_ang": [[10.844, 0.0, 0.0], [-5.422, 9.391, 0.0], [0.0, 0.0, 21.0]], "atoms": ["O1 0.00 0.00 0.00", "C2 -1.08 0.53 0.80", "Ir3 -0.08 0.10 -2.23", "H -2.03 0.08 0.51", "H -0.86 0.34 1.85", "H -1.10 1.60 0.61", "H 0.06 -0.96 0.13", "Ir 1.26 0.88 -4.43", "Ir -1.43 0.87 -4.43", "Ir -0.08 -1.46 -4.43", "Ir 1.28 2.46 -2.28", "Ir -2.81 0.09 -2.28", "Ir -1.45 -2.26 -2.28", "Ir -1.44 2.46 -2.28", "Ir 1.28 -2.27 -2.28", "Ir 2.65 0.10 -2.28"]}, "run_times": ["the ground state of a slab in VASP, in PBEsol and then RPBE and then r²SCAN (70 atoms): 2,179 s on 16 vCPUs (AMD EPYC).", "a core hole of a slab in VASP, in PBEsol and then RPBE and then r²SCAN, 3 runs (70 atoms): 2,153 to 2,384 s each on 16 vCPUs (AMD EPYC)."]}